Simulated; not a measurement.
{"material": "amorphous Ti₀.₆Ba₀.₄O₁.₆ on 4H-SiC", "family": "amorphous insulators on GaN and silicon carbide", "design": {"channel": "4H-SiC", "host": "Ti", "guest": "Ba", "share": 0.4, "nitrogen": 0}, "what": "one periodic stack of amorphous Ti₀.₆Ba₀.₄O₁.₆ and 4H-SiC(0001), with two interfaces", "formula": "Ba14Ti21C120H24O68Si120", "method": "Quenched from the melt with the learned potential PET-MAD, and partly relaxed in r²SCAN with the channel's inner planes held. The barriers use this stack's line-up, HSE06 edges for the channel, and dielectric-dependent PBE0 edges for the vibrating glass. The channel is two mirrored halves, whose backs are capped with hydrogen and face each other across a gap.", "check_against_measurements": {"summary": "Barriers for holes were compared with 18 photoemission values from three groups, mostly of simple oxides on GaN. A change of insulator within one group's values was 0.63 eV off, against 1.03 eV for predicting no change, but among the metal oxides alone it was hardly better than predicting no change. Barriers for electrons failed the same check (1.6 eV off, no better than no change), and oxynitrides, the interface's own dipole and the other properties are unchecked.", "properties": {"barrier for holes": {"bar": "missed, with an error in a change of 0.63 eV, where 0.5 was allowed and predicting no change gives 1.03", "least_change_taken_as_resolved": "0.65 eV"}}, "failed": {"barrier for electrons": "an error in a change of 1.63 eV, against a bar of 0.50 and 1.60 for predicting no change"}}, "known_limit": "Against 12 measured cases on GaN and SiC, ten of this method's conduction edges were within about 0.8 eV, as often high as low. MgO's was about 3 eV too low, and that of an oxide of Al and Ti 1.5 eV too high. So a change in the barrier for electrons between insulators was no better than predicting none.", "caveats": ["By our own rule, a cell is partly crystallised if its cations' strongest Bragg peak is over half a perfect crystal's. Glassy ones have 0.15 to 0.4 of it, and some lie between.", "The hybrid's gaps of these glasses can miss those of real films by about 2 eV either way. Silica's is 9.9 eV against a measured 8.9 (Afanas'ev and Stesmans, 2000), and MgO's barriers on GaN are 2.3 eV for holes and 0.1 for electrons, against a measured 1.2 and 2.8 (Supardan and colleagues, 2019)."], "quench_ps": 13.8, "partly_crystallised": false, "strongest_bragg_peak_of_the_cations": 0.252, "barriers_ev": {"electrons": 0.408, "holes": 2.167}, "r2scan_gap_at_one_k_point_ev": 2.226, "largest_force_left_ev_angstrom": 0.178, "structure_from_learned_potential": {"lattice_angstrom": [[9.228, 5.328, 0.0], [-9.228, 5.328, 0.0], [0.0, 0.0, 46.949]], "sites_fractional": [["Si", 0.9974, 0.4922, 0.5846], ["Si", 0.1596, 0.826, 0.5821], ["Si", 0.9919, 0.993, 0.5845], ["Si", 0.1652, 0.3316, 0.5842], ["Si", 0.3309, 0.6676, 0.5852], ["Si", 0.3298, 0.1647, 0.5823], ["Si", 0.4998, 0.4953, 0.5837], ["Si", 0.6643, 0.8281, 0.5842], ["Si", 0.4984, 0.9973, 0.5826], ["Si", 0.6652, 0.331, 0.5846], ["Si", 0.833, 0.6639, 0.5831], ["Si", 0.834, 0.166, 0.5844], ["C", 0.1622, 0.6612, 0.5705], ["C", 0.3297, 0.9961, 0.5701], ["C", 0.1616, 0.1627, 0.5712], ["C", 0.3332, 0.4988, 0.5715], ["C", 0.4994, 0.8315, 0.5706], ["C", 0.4986, 0.3295, 0.5701], ["C", 0.6649, 0.6624, 0.5702], ["C", 0.8293, 0.9972, 0.5706], ["C", 0.6659, 0.1654, 0.5711], ["C", 0.8321, 0.4961, 0.5709], ["C", 0.9972, 0.8311, 0.5696], ["C", 0.9997, 0.3301, 0.5699], ["Si", 0.1656, 0.6652, 0.5303], ["Si", 0.3327, 0.9992, 0.5298], ["Si", 0.1652, 0.1659, 0.5304], ["Si", 0.3333, 0.5, 0.5307], ["Si", 0.5001, 0.833, 0.5303], ["Si", 0.5001, 0.3329, 0.5299], ["Si", 0.6662, 0.666, 0.5301], ["Si", 0.8326, 0.9996, 0.5304], ["Si", 0.6669, 0.1667, 0.5304], ["Si", 0.8332, 0.4992, 0.5304], ["Si", 0.9993, 0.8331, 0.5298], ["Si", 0.0001, 0.3329, 0.5301], ["C", 0.1667, 0.5, 0.5168], ["C", 0.3333, 0.8333, 0.5168], ["C", 0.1667, 1.0, 0.5168], ["C", 0.3333, 0.3333, 0.5168], ["C", 0.5, 0.6667, 0.5168], ["C", 0.5, 0.1667, 0.5168], ["C", 0.6667, 0.5, 0.5168], ["C", 0.8333, 0.8333, 0.5168], ["C", 0.6667, 1.0, 0.5168], ["C", 0.8333, 0.3333, 0.5168], ["C", 0.0, 0.6667, 0.5168], ["C", 0.0, 0.1667, 0.5168], ["Si", 0.1667, 0.5, 0.4764], ["Si", 0.3333, 0.8333, 0.4764], ["Si", 0.1667, 1.0, 0.4764], ["Si", 0.3333, 0.3333, 0.4764], ["Si", 0.5, 0.6667, 0.4764], ["Si", 0.5, 0.1667, 0.4764], ["Si", 0.6667, 0.5, 0.4764], ["Si", 0.8333, 0.8333, 0.4764], ["Si", 0.6667, 1.0, 0.4764], ["Si", 0.8333, 0.3333, 0.4764], ["Si", 0.0, 0.6667, 0.4764], ["Si", 0.0, 0.1667, 0.4764], ["C", 0.1667, 0.6667, 0.463], ["C", 0.3333, 0.0, 0.463], ["C", 0.1667, 0.1667, 0.463], ["C", 0.3333, 0.5, 0.463], ["C", 0.5, 0.8333, 0.463], ["C", 0.5, 0.3333, 0.463], ["C", 0.6667, 0.6667, 0.463], ["C", 0.8333, 0.0, 0.463], ["C", 0.6667, 0.1667, 0.463], ["C", 0.8333, 0.5, 0.463], ["C", 0.0, 0.8333, 0.463], ["C", 0.0, 0.3333, 0.463], ["Si", 0.1667, 0.6667, 0.4228], ["Si", 0.3333, 0.0, 0.4228], ["Si", 0.1667, 0.1667, 0.4228], ["Si", 0.3333, 0.5, 0.4228], ["Si", 0.5, 0.8333, 0.4228], ["Si", 0.5, 0.3333, 0.4228], ["Si", 0.6667, 0.6667, 0.4228], ["Si", 0.8333, 0.0, 0.4228], ["Si", 0.6667, 0.1667, 0.4228], ["Si", 0.8333, 0.5, 0.4228], ["Si", 0.0, 0.8333, 0.4228], ["Si", 0.0, 0.3333, 0.4228], ["C", 1.0, 0.5, 0.4095], ["C", 0.1667, 0.8333, 0.4095], ["C", 0.0, 0.0, 0.4095], ["C", 0.1667, 0.3333, 0.4095], ["C", 0.3333, 0.6667, 0.4095], ["C", 0.3333, 0.1667, 0.4095], ["C", 0.5, 0.5, 0.4095], ["C", 0.6667, 0.8333, 0.4095], ["C", 0.5, 1.0, 0.4095], ["C", 0.6667, 0.3333, 0.4095], ["C", 0.8333, 0.6667, 0.4095], ["C", 0.8333, 0.1667, 0.4095], ["Si", 1.0, 0.5, 0.3692], ["Si", 0.1667, 0.8333, 0.3692], ["Si", 0.0, 0.0, 0.3692], ["Si", 0.1667, 0.3333, 0.3692], ["Si", 0.3333, 0.6667, 0.3692], ["Si", 0.3333, 0.1667, 0.3692], ["Si", 0.5, 0.5, 0.3692], ["Si", 0.6667, 0.8333, 0.3692], ["Si", 0.5, 1.0, 0.3692], ["Si", 0.6667, 0.3333, 0.3692], ["Si", 0.8333, 0.6667, 0.3692], ["Si", 0.8333, 0.1667, 0.3692], ["C", 0.1667, 0.6667, 0.3557], ["C", 0.3333, 0.0, 0.3557], ["C", 0.1667, 0.1667, 0.3557], ["C", 0.3333, 0.5, 0.3557], ["C", 0.5, 0.8333, 0.3557], ["C", 0.5, 0.3333, 0.3557], ["C", 0.6667, 0.6667, 0.3557], ["C", 0.8333, 0.0, 0.3557], ["C", 0.6667, 0.1667, 0.3557], ["C", 0.8333, 0.5, 0.3557], ["C", 0.0, 0.8333, 0.3557], ["C", 0.0, 0.3333, 0.3557], ["H", 0.1667, 0.6667, 0.333], ["H", 0.3333, 0.0, 0.333], ["H", 0.1667, 0.1667, 0.333], ["H", 0.3333, 0.5, 0.333], ["H", 0.5, 0.8333, 0.333], ["H", 0.5, 0.3333, 0.333], ["H", 0.6667, 0.6667, 0.333], ["H", 0.8333, 0.0, 0.333], ["H", 0.6667, 0.1667, 0.333], ["H", 0.8333, 0.5, 0.333], ["H", 0.0, 0.8333, 0.333], ["H", 0.0, 0.3333, 0.333], ["Si", 0.9994, 0.5012, 0.9973], ["Si", 0.1672, 0.8389, 0.9981], ["Si", 0.9993, 0.0026, 0.9991], ["Si", 0.1674, 0.3363, 0.9985], ["Si", 0.3315, 0.6623, 0.9992], ["Si", 0.3384, 0.1741, 0.9993], ["Si", 0.4998, 0.5022, 0.9998], ["Si", 0.6672, 0.8358, 0.0001], ["Si", 0.4997, 0.0016, 0.0076], ["Si", 0.666, 0.3386, 0.9997], ["Si", 0.8345, 0.6682, 0.0003], ["Si", 0.8348, 0.1657, 0.0001], ["C", 0.167, 0.6696, 0.0118], ["C", 0.3339, 0.0041, 0.0134], ["C", 0.1677, 0.1684, 0.0121], ["C", 0.3331, 0.4998, 0.0138], ["C", 0.4984, 0.8328, 0.0131], ["C", 0.5015, 0.3374, 0.0139], ["C", 0.6665, 0.6689, 0.0131], ["C", 0.8333, 0.0003, 0.014], ["C", 0.6679, 0.1697, 0.013], ["C", 0.8342, 0.501, 0.0131], ["C", 0.001, 0.8367, 0.0128], ["C", 0.0, 0.3346, 0.0124], ["Si", 0.1659, 0.6665, 0.0526], ["Si", 0.3326, 0.0005, 0.0542], ["Si", 0.1667, 0.1674, 0.0529], ["Si", 0.3326, 0.4993, 0.0535], ["Si", 0.4994, 0.8323, 0.0542], ["Si", 0.5002, 0.3346, 0.0537], ["Si", 0.6668, 0.6669, 0.0534], ["Si", 0.8341, 1.0, 0.0537], ["Si", 0.6677, 0.1681, 0.0542], ["Si", 0.8338, 0.5004, 0.0532], ["Si", 0.0, 0.8338, 0.0532], ["Si", 0.0007, 0.334, 0.0529], ["C", 0.1667, 0.5, 0.0669], ["C", 0.3333, 0.8333, 0.0669], ["C", 0.1667, 1.0, 0.0669], ["C", 0.3333, 0.3333, 0.0669], ["C", 0.5, 0.6667, 0.0669], ["C", 0.5, 0.1667, 0.0669], ["C", 0.6667, 0.5, 0.0669], ["C", 0.8333, 0.8333, 0.0669], ["C", 0.6667, 1.0, 0.0669], ["C", 0.8333, 0.3333, 0.0669], ["C", 0.0, 0.6667, 0.0669], ["C", 0.0, 0.1667, 0.0669], ["Si", 0.1667, 0.5, 0.1073], ["Si", 0.3333, 0.8333, 0.1073], ["Si", 0.1667, 1.0, 0.1073], ["Si", 0.3333, 0.3333, 0.1073], ["Si", 0.5, 0.6667, 0.1073], ["Si", 0.5, 0.1667, 0.1073], ["Si", 0.6667, 0.5, 0.1073], ["Si", 0.8333, 0.8333, 0.1073], ["Si", 0.6667, 1.0, 0.1073], ["Si", 0.8333, 0.3333, 0.1073], ["Si", 0.0, 0.6667, 0.1073], ["Si", 0.0, 0.1667, 0.1073], ["C", 0.1667, 0.6667, 0.1207], ["C", 0.3333, 0.0, 0.1207], ["C", 0.1667, 0.1667, 0.1207], ["C", 0.3333, 0.5, 0.1207], ["C", 0.5, 0.8333, 0.1207], ["C", 0.5, 0.3333, 0.1207], ["C", 0.6667, 0.6667, 0.1207], ["C", 0.8333, 0.0, 0.1207], ["C", 0.6667, 0.1667, 0.1207], ["C", 0.8333, 0.5, 0.1207], ["C", 0.0, 0.8333, 0.1207], ["C", 0.0, 0.3333, 0.1207], ["Si", 0.1667, 0.6667, 0.1609], ["Si", 0.3333, 0.0, 0.1609], ["Si", 0.1667, 0.1667, 0.1609], ["Si", 0.3333, 0.5, 0.1609], ["Si", 0.5, 0.8333, 0.1609], ["Si", 0.5, 0.3333, 0.1609], ["Si", 0.6667, 0.6667, 0.1609], ["Si", 0.8333, 0.0, 0.1609], ["Si", 0.6667, 0.1667, 0.1609], ["Si", 0.8333, 0.5, 0.1609], ["Si", 0.0, 0.8333, 0.1609], ["Si", 0.0, 0.3333, 0.1609], ["C", 1.0, 0.5, 0.1742], ["C", 0.1667, 0.8333, 0.1742], ["C", 0.0, 0.0, 0.1742], ["C", 0.1667, 0.3333, 0.1742], ["C", 0.3333, 0.6667, 0.1742], ["C", 0.3333, 0.1667, 0.1742], ["C", 0.5, 0.5, 0.1742], ["C", 0.6667, 0.8333, 0.1742], ["C", 0.5, 1.0, 0.1742], ["C", 0.6667, 0.3333, 0.1742], ["C", 0.8333, 0.6667, 0.1742], ["C", 0.8333, 0.1667, 0.1742], ["Si", 1.0, 0.5, 0.2145], ["Si", 0.1667, 0.8333, 0.2145], ["Si", 0.0, 0.0, 0.2145], ["Si", 0.1667, 0.3333, 0.2145], ["Si", 0.3333, 0.6667, 0.2145], ["Si", 0.3333, 0.1667, 0.2145], ["Si", 0.5, 0.5, 0.2145], ["Si", 0.6667, 0.8333, 0.2145], ["Si", 0.5, 1.0, 0.2145], ["Si", 0.6667, 0.3333, 0.2145], ["Si", 0.8333, 0.6667, 0.2145], ["Si", 0.8333, 0.1667, 0.2145], ["C", 0.1667, 0.6667, 0.228], ["C", 0.3333, 0.0, 0.228], ["C", 0.1667, 0.1667, 0.228], ["C", 0.3333, 0.5, 0.228], ["C", 0.5, 0.8333, 0.228], ["C", 0.5, 0.3333, 0.228], ["C", 0.6667, 0.6667, 0.228], ["C", 0.8333, 0.0, 0.228], ["C", 0.6667, 0.1667, 0.228], ["C", 0.8333, 0.5, 0.228], ["C", 0.0, 0.8333, 0.228], ["C", 0.0, 0.3333, 0.228], ["H", 0.1667, 0.6667, 0.2507], ["H", 0.3333, 0.0, 0.2507], ["H", 0.1667, 0.1667, 0.2507], ["H", 0.3333, 0.5, 0.2507], ["H", 0.5, 0.8333, 0.2507], ["H", 0.5, 0.3333, 0.2507], ["H", 0.6667, 0.6667, 0.2507], ["H", 0.8333, 0.0, 0.2507], ["H", 0.6667, 0.1667, 0.2507], ["H", 0.8333, 0.5, 0.2507], ["H", 0.0, 0.8333, 0.2507], ["H", 0.0, 0.3333, 0.2507], ["Ti", 0.1316, 0.1033, 0.8331], ["O", 0.7813, 0.3471, 0.6807], ["O", 0.9962, 0.4997, 0.9631], ["Ti", 0.903, 0.6076, 0.8681], ["Ti", 0.8223, 0.8141, 0.6412], ["Ti", 0.4701, 0.0403, 0.7457], ["Ti", 0.1411, 0.7895, 0.8176], ["O", 0.9656, 0.9676, 0.6189], ["O", 0.3562, 0.3422, 0.9205], ["O", 0.1152, 0.4627, 0.6688], ["O", 0.4561, 0.1537, 0.7761], ["O", 0.2428, 0.1239, 0.8624], ["O", 0.1795, 0.4562, 0.8202], ["O", 0.9494, 0.6666, 0.9066], ["O", 0.076, 0.9189, 0.8149], ["O", 0.5839, 0.8644, 0.8271], ["Ti", 0.5978, 0.4249, 0.6458], ["Ba", 0.8128, 0.3108, 0.9243], ["O", 0.8233, 0.148, 0.9658], ["O", 0.3419, 0.6493, 0.9651], ["O", 0.2231, 0.23, 0.8023], ["Ba", 0.1833, 0.0639, 0.9218], ["O", 0.8348, 0.6678, 0.9658], ["Ba", 0.1001, 0.0066, 0.7602], ["O", 0.8239, 0.4176, 0.8667], ["Ba", 0.9011, 0.2989, 0.8212], ["Ti", 0.317, 0.9934, 0.6314], ["O", 0.1604, 0.8314, 0.6176], ["Ba", 0.9982, 0.6302, 0.6622], ["O", 0.6603, 0.3358, 0.6198], ["Ti", 0.3149, 0.4347, 0.8018], ["O", 0.8849, 0.0478, 0.7802], ["O", 0.6139, 0.1428, 0.8328], ["O", 0.3595, 0.8445, 0.7452], ["Ti", 0.7737, 0.0286, 0.7524], ["O", 0.6169, 0.0394, 0.7732], ["Ti", 0.4221, 0.7081, 0.7463], ["O", 0.4623, 0.317, 0.6734], ["O", 0.654, 0.4936, 0.916], ["Ti", 0.0169, 0.3252, 0.6423], ["O", 0.3185, 0.9975, 0.6692], ["O", 0.3088, 0.5646, 0.9101], ["Ba", 0.6974, 0.7115, 0.8022], ["O", 0.8739, 0.7156, 0.7572], ["Ti", 0.7641, 0.3162, 0.7174], ["Ba", 0.3357, 0.6438, 0.8552], ["Ba", 0.3937, 0.5796, 0.657], ["O", 0.1774, 0.3488, 0.9636], ["O", 0.9731, 0.8694, 0.6705], ["Ba", 0.766, 0.9141, 0.8697], ["O", 0.8396, 0.672, 0.6178], ["O", 0.6561, 0.3354, 0.9653], ["O", 0.702, 0.5975, 0.6629], ["O", 0.4507, 0.5173, 0.8292], ["Ti", 0.8173, 0.9853, 0.9442], ["O", 0.5963, 0.1106, 0.7164], ["O", 0.6638, 0.8477, 0.9655], ["O", 0.5033, 0.4568, 0.7767], ["O", 0.8444, 0.1801, 0.619], ["Ti", 0.5361, 0.9896, 0.8116], ["O", 0.987, 0.0105, 0.964], ["Ti", 0.9444, 0.015, 0.6868], ["O", 0.3365, 0.0912, 0.7266], ["Ti", 0.801, 0.6624, 0.9282], ["Ti", 0.5087, 0.3253, 0.9383], ["O", 0.4834, 0.0006, 0.618], ["O", 0.8135, 0.8323, 0.919], ["O", 0.1582, 0.1495, 0.696], ["Ba", 0.1844, 0.6965, 0.9302], ["O", 0.0876, 0.6854, 0.8509], ["O", 0.8537, 0.2176, 0.7358], ["O", 0.5051, 0.1987, 0.9143], ["Ba", 0.5257, 0.3193, 0.8626], ["Ba", 0.6593, 0.0645, 0.6616], ["O", 0.7903, 0.6685, 0.8534], ["O", 0.6204, 0.8104, 0.7524], ["O", 0.9409, 0.5012, 0.7302], ["O", 0.3307, 0.681, 0.6188], ["O", 0.3156, 0.5517, 0.769], ["Ti", 0.5796, 0.3483, 0.7705], ["O", 0.5044, 0.4784, 0.6189], ["O", 0.3336, 0.8762, 0.8175], ["O", 0.7514, 0.8852, 0.6716], ["Ti", 0.3225, 0.1463, 0.6916], ["O", 0.3563, 0.185, 0.9651], ["O", 0.1606, 0.3316, 0.6196], ["Ti", 0.3335, 0.4801, 0.9407], ["O", 0.0699, 0.6654, 0.7875], ["O", 0.9938, 0.4731, 0.6193], ["Ba", 0.122, 0.3845, 0.7207], ["O", 0.8858, 0.9792, 0.7236], ["O", 0.3266, 0.1563, 0.6177], ["Ba", 0.6905, 0.6665, 0.7156], ["O", 0.4963, 0.4987, 0.9648], ["O", 0.8099, 0.0728, 0.9128], ["O", 0.9758, 0.1095, 0.8445], ["O", 0.7667, 0.4376, 0.7873], ["O", 0.4058, 0.6246, 0.7127], ["O", 0.1797, 0.8668, 0.9645], ["Ti", 0.9131, 0.5761, 0.7637], ["O", 0.6691, 0.8158, 0.6189], ["O", 0.6462, 0.3852, 0.7335], ["O", 0.946, 0.1762, 0.671]]}, "structure_after_r2scan": {"lattice_angstrom": [[9.228, 5.328, 0.0], [-9.228, 5.328, 0.0], [0.0, 0.0, 46.949]], "sites_fractional": [["Si", 0.9994, 0.4931, 0.5846], ["Si", 0.1611, 0.827, 0.5821], ["Si", 0.994, 0.9947, 0.5838], ["Si", 0.1666, 0.332, 0.5835], ["Si", 0.3304, 0.6679, 0.5847], ["Si", 0.3313, 0.1654, 0.5827], ["Si", 0.498, 0.4968, 0.5835], ["Si", 0.6657, 0.8292, 0.5841], ["Si", 0.5012, 0.998, 0.5829], ["Si", 0.6662, 0.333, 0.5849], ["Si", 0.8342, 0.6651, 0.583], ["Si", 0.8367, 0.1677, 0.5849], ["C", 0.1624, 0.6623, 0.5702], ["C", 0.3319, 0.9971, 0.5703], ["C", 0.1637, 0.1631, 0.571], ["C", 0.3331, 0.5, 0.571], ["C", 0.5006, 0.8321, 0.5706], ["C", 0.4992, 0.331, 0.5705], ["C", 0.6655, 0.663, 0.5703], ["C", 0.8307, 0.9985, 0.5707], ["C", 0.6677, 0.167, 0.5716], ["C", 0.8334, 0.4971, 0.5712], ["C", 0.9985, 0.832, 0.5695], ["C", 0.0008, 0.3308, 0.5698], ["Si", 0.1654, 0.6652, 0.5302], ["Si", 0.333, 0.9993, 0.5299], ["Si", 0.1656, 0.1658, 0.5303], ["Si", 0.3333, 0.5003, 0.5305], ["Si", 0.5004, 0.8331, 0.5303], ["Si", 0.5001, 0.3331, 0.5301], ["Si", 0.6662, 0.666, 0.5302], ["Si", 0.8327, 0.9999, 0.5304], ["Si", 0.6673, 0.167, 0.5306], ["Si", 0.8334, 0.4993, 0.5305], ["Si", 0.9995, 0.833, 0.5297], ["Si", 0.0001, 0.3329, 0.5301], ["C", 0.1667, 0.5, 0.5168], ["C", 0.3333, 0.8333, 0.5168], ["C", 0.1667, 1.0, 0.5168], ["C", 0.3333, 0.3333, 0.5168], ["C", 0.5, 0.6667, 0.5168], ["C", 0.5, 0.1667, 0.5168], ["C", 0.6667, 0.5, 0.5168], ["C", 0.8333, 0.8333, 0.5168], ["C", 0.6667, 1.0, 0.5168], ["C", 0.8333, 0.3333, 0.5168], ["C", 0.0, 0.6667, 0.5168], ["C", 0.0, 0.1667, 0.5168], ["Si", 0.1667, 0.5, 0.4764], ["Si", 0.3333, 0.8333, 0.4764], ["Si", 0.1667, 1.0, 0.4764], ["Si", 0.3333, 0.3333, 0.4764], ["Si", 0.5, 0.6667, 0.4764], ["Si", 0.5, 0.1667, 0.4764], ["Si", 0.6667, 0.5, 0.4764], ["Si", 0.8333, 0.8333, 0.4764], ["Si", 0.6667, 1.0, 0.4764], ["Si", 0.8333, 0.3333, 0.4764], ["Si", 0.0, 0.6667, 0.4764], ["Si", 0.0, 0.1667, 0.4764], ["C", 0.1667, 0.6667, 0.463], ["C", 0.3333, 0.0, 0.463], ["C", 0.1667, 0.1667, 0.463], ["C", 0.3333, 0.5, 0.463], ["C", 0.5, 0.8333, 0.463], ["C", 0.5, 0.3333, 0.463], ["C", 0.6667, 0.6667, 0.463], ["C", 0.8333, 0.0, 0.463], ["C", 0.6667, 0.1667, 0.463], ["C", 0.8333, 0.5, 0.463], ["C", 0.0, 0.8333, 0.463], ["C", 0.0, 0.3333, 0.463], ["Si", 0.1667, 0.6667, 0.4228], ["Si", 0.3333, 0.0, 0.4228], ["Si", 0.1667, 0.1667, 0.4228], ["Si", 0.3333, 0.5, 0.4228], ["Si", 0.5, 0.8333, 0.4228], ["Si", 0.5, 0.3333, 0.4228], ["Si", 0.6667, 0.6667, 0.4228], ["Si", 0.8333, 0.0, 0.4228], ["Si", 0.6667, 0.1667, 0.4228], ["Si", 0.8333, 0.5, 0.4228], ["Si", 0.0, 0.8333, 0.4228], ["Si", 0.0, 0.3333, 0.4228], ["C", 1.0, 0.5, 0.4095], ["C", 0.1667, 0.8333, 0.4095], ["C", 0.0, 0.0, 0.4095], ["C", 0.1667, 0.3333, 0.4095], ["C", 0.3333, 0.6667, 0.4095], ["C", 0.3333, 0.1667, 0.4095], ["C", 0.5, 0.5, 0.4095], ["C", 0.6667, 0.8333, 0.4095], ["C", 0.5, 1.0, 0.4095], ["C", 0.6667, 0.3333, 0.4095], ["C", 0.8333, 0.6667, 0.4095], ["C", 0.8333, 0.1667, 0.4095], ["Si", 1.0, 0.5, 0.3692], ["Si", 0.1667, 0.8333, 0.3692], ["Si", 0.0, 0.0, 0.3692], ["Si", 0.1667, 0.3333, 0.3692], ["Si", 0.3333, 0.6667, 0.3692], ["Si", 0.3333, 0.1667, 0.3692], ["Si", 0.5, 0.5, 0.3692], ["Si", 0.6667, 0.8333, 0.3692], ["Si", 0.5, 1.0, 0.3692], ["Si", 0.6667, 0.3333, 0.3692], ["Si", 0.8333, 0.6667, 0.3692], ["Si", 0.8333, 0.1667, 0.3692], ["C", 0.1667, 0.6667, 0.3557], ["C", 0.3333, 0.0, 0.3557], ["C", 0.1667, 0.1667, 0.3557], ["C", 0.3333, 0.5, 0.3557], ["C", 0.5, 0.8333, 0.3557], ["C", 0.5, 0.3333, 0.3557], ["C", 0.6667, 0.6667, 0.3557], ["C", 0.8333, 0.0, 0.3557], ["C", 0.6667, 0.1667, 0.3557], ["C", 0.8333, 0.5, 0.3557], ["C", 0.0, 0.8333, 0.3557], ["C", 0.0, 0.3333, 0.3557], ["H", 0.1667, 0.6667, 0.333], ["H", 0.3333, 0.0, 0.333], ["H", 0.1667, 0.1667, 0.333], ["H", 0.3333, 0.5, 0.333], ["H", 0.5, 0.8333, 0.333], ["H", 0.5, 0.3333, 0.333], ["H", 0.6667, 0.6667, 0.333], ["H", 0.8333, 0.0, 0.333], ["H", 0.6667, 0.1667, 0.333], ["H", 0.8333, 0.5, 0.333], ["H", 0.0, 0.8333, 0.333], ["H", 0.0, 0.3333, 0.333], ["Si", 0.9999, 0.5014, 0.9974], ["Si", 0.1679, 0.8392, 0.9983], ["Si", 0.9998, 0.0026, 0.9994], ["Si", 0.1672, 0.3352, 0.9989], ["Si", 0.3321, 0.6623, 0.9994], ["Si", 0.3387, 0.1732, 0.9995], ["Si", 0.5001, 0.5018, 0.0001], ["Si", 0.6677, 0.8363, 0.9998], ["Si", 0.4999, 0.0016, 0.0074], ["Si", 0.6666, 0.3385, 1.0], ["Si", 0.8348, 0.6684, 0.0001], ["Si", 0.8345, 0.1658, 0.0003], ["C", 0.1676, 0.6696, 0.0118], ["C", 0.3342, 0.0038, 0.0135], ["C", 0.1682, 0.1681, 0.0123], ["C", 0.3331, 0.4993, 0.0139], ["C", 0.4989, 0.833, 0.013], ["C", 0.5017, 0.337, 0.014], ["C", 0.667, 0.6692, 0.0128], ["C", 0.8336, 0.0005, 0.014], ["C", 0.6681, 0.1697, 0.0131], ["C", 0.8348, 0.5017, 0.013], ["C", 0.001, 0.8363, 0.0128], ["C", 0.0002, 0.3346, 0.0124], ["Si", 0.166, 0.6665, 0.0525], ["Si", 0.3327, 0.0004, 0.0542], ["Si", 0.1669, 0.1673, 0.053], ["Si", 0.3325, 0.4991, 0.0535], ["Si", 0.4995, 0.8324, 0.0542], ["Si", 0.5002, 0.3345, 0.0537], ["Si", 0.667, 0.6671, 0.0533], ["Si", 0.8341, 0.9998, 0.0537], ["Si", 0.6674, 0.1679, 0.0542], ["Si", 0.8338, 0.5005, 0.0531], ["Si", 1.0, 0.8336, 0.0531], ["Si", 0.0006, 0.3338, 0.0529], ["C", 0.1667, 0.5, 0.0669], ["C", 0.3333, 0.8333, 0.0669], ["C", 0.1667, 1.0, 0.0669], ["C", 0.3333, 0.3333, 0.0669], ["C", 0.5, 0.6667, 0.0669], ["C", 0.5, 0.1667, 0.0669], ["C", 0.6667, 0.5, 0.0669], ["C", 0.8333, 0.8333, 0.0669], ["C", 0.6667, 1.0, 0.0669], ["C", 0.8333, 0.3333, 0.0669], ["C", 0.0, 0.6667, 0.0669], ["C", 0.0, 0.1667, 0.0669], ["Si", 0.1667, 0.5, 0.1073], ["Si", 0.3333, 0.8333, 0.1073], ["Si", 0.1667, 1.0, 0.1073], ["Si", 0.3333, 0.3333, 0.1073], ["Si", 0.5, 0.6667, 0.1073], ["Si", 0.5, 0.1667, 0.1073], ["Si", 0.6667, 0.5, 0.1073], ["Si", 0.8333, 0.8333, 0.1073], ["Si", 0.6667, 1.0, 0.1073], ["Si", 0.8333, 0.3333, 0.1073], ["Si", 0.0, 0.6667, 0.1073], ["Si", 0.0, 0.1667, 0.1073], ["C", 0.1667, 0.6667, 0.1207], ["C", 0.3333, 0.0, 0.1207], ["C", 0.1667, 0.1667, 0.1207], ["C", 0.3333, 0.5, 0.1207], ["C", 0.5, 0.8333, 0.1207], ["C", 0.5, 0.3333, 0.1207], ["C", 0.6667, 0.6667, 0.1207], ["C", 0.8333, 0.0, 0.1207], ["C", 0.6667, 0.1667, 0.1207], ["C", 0.8333, 0.5, 0.1207], ["C", 0.0, 0.8333, 0.1207], ["C", 0.0, 0.3333, 0.1207], ["Si", 0.1667, 0.6667, 0.1609], ["Si", 0.3333, 0.0, 0.1609], ["Si", 0.1667, 0.1667, 0.1609], ["Si", 0.3333, 0.5, 0.1609], ["Si", 0.5, 0.8333, 0.1609], ["Si", 0.5, 0.3333, 0.1609], ["Si", 0.6667, 0.6667, 0.1609], ["Si", 0.8333, 0.0, 0.1609], ["Si", 0.6667, 0.1667, 0.1609], ["Si", 0.8333, 0.5, 0.1609], ["Si", 0.0, 0.8333, 0.1609], ["Si", 0.0, 0.3333, 0.1609], ["C", 1.0, 0.5, 0.1742], ["C", 0.1667, 0.8333, 0.1742], ["C", 0.0, 0.0, 0.1742], ["C", 0.1667, 0.3333, 0.1742], ["C", 0.3333, 0.6667, 0.1742], ["C", 0.3333, 0.1667, 0.1742], ["C", 0.5, 0.5, 0.1742], ["C", 0.6667, 0.8333, 0.1742], ["C", 0.5, 1.0, 0.1742], ["C", 0.6667, 0.3333, 0.1742], ["C", 0.8333, 0.6667, 0.1742], ["C", 0.8333, 0.1667, 0.1742], ["Si", 1.0, 0.5, 0.2145], ["Si", 0.1667, 0.8333, 0.2145], ["Si", 0.0, 0.0, 0.2145], ["Si", 0.1667, 0.3333, 0.2145], ["Si", 0.3333, 0.6667, 0.2145], ["Si", 0.3333, 0.1667, 0.2145], ["Si", 0.5, 0.5, 0.2145], ["Si", 0.6667, 0.8333, 0.2145], ["Si", 0.5, 1.0, 0.2145], ["Si", 0.6667, 0.3333, 0.2145], ["Si", 0.8333, 0.6667, 0.2145], ["Si", 0.8333, 0.1667, 0.2145], ["C", 0.1667, 0.6667, 0.228], ["C", 0.3333, 0.0, 0.228], ["C", 0.1667, 0.1667, 0.228], ["C", 0.3333, 0.5, 0.228], ["C", 0.5, 0.8333, 0.228], ["C", 0.5, 0.3333, 0.228], ["C", 0.6667, 0.6667, 0.228], ["C", 0.8333, 0.0, 0.228], ["C", 0.6667, 0.1667, 0.228], ["C", 0.8333, 0.5, 0.228], ["C", 0.0, 0.8333, 0.228], ["C", 0.0, 0.3333, 0.228], ["H", 0.1667, 0.6667, 0.2507], ["H", 0.3333, 0.0, 0.2507], ["H", 0.1667, 0.1667, 0.2507], ["H", 0.3333, 0.5, 0.2507], ["H", 0.5, 0.8333, 0.2507], ["H", 0.5, 0.3333, 0.2507], ["H", 0.6667, 0.6667, 0.2507], ["H", 0.8333, 0.0, 0.2507], ["H", 0.6667, 0.1667, 0.2507], ["H", 0.8333, 0.5, 0.2507], ["H", 0.0, 0.8333, 0.2507], ["H", 0.0, 0.3333, 0.2507], ["Ti", 0.1553, 0.1121, 0.8317], ["O", 0.8347, 0.342, 0.685], ["O", 0.9982, 0.5005, 0.9631], ["Ti", 0.9186, 0.6123, 0.8681], ["Ti", 0.8327, 0.8213, 0.6401], ["Ti", 0.5059, 0.0489, 0.7486], ["Ti", 0.1718, 0.801, 0.8195], ["O", 0.9711, 0.9719, 0.6185], ["O", 0.3587, 0.3423, 0.9207], ["O", 0.144, 0.473, 0.6674], ["O", 0.5017, 0.1707, 0.7778], ["O", 0.2653, 0.1386, 0.8614], ["O", 0.1997, 0.4489, 0.82], ["O", 0.9542, 0.6661, 0.9069], ["O", 0.1032, 0.9257, 0.8153], ["O", 0.5874, 0.8239, 0.8264], ["Ti", 0.5849, 0.4226, 0.6448], ["Ba", 0.8185, 0.3152, 0.9245], ["O", 0.8221, 0.1478, 0.9659], ["O", 0.3427, 0.6475, 0.9652], ["O", 0.245, 0.2297, 0.7992], ["Ba", 0.1846, 0.0652, 0.9227], ["O", 0.8366, 0.6698, 0.9654], ["Ba", 0.1215, 0.0045, 0.7581], ["O", 0.8331, 0.4219, 0.8663], ["Ba", 0.9213, 0.3024, 0.8199], ["Ti", 0.3227, 0.9922, 0.6315], ["O", 0.1629, 0.8336, 0.6177], ["Ba", 0.0066, 0.6281, 0.6612], ["O", 0.6611, 0.3407, 0.6204], ["Ti", 0.3362, 0.4329, 0.8008], ["O", 0.8983, 0.0148, 0.7814], ["O", 0.6727, 0.1015, 0.8395], ["O", 0.3865, 0.8546, 0.7488], ["Ti", 0.7957, 0.0229, 0.7543], ["O", 0.6463, 0.0377, 0.7772], ["Ti", 0.4406, 0.711, 0.7474], ["O", 0.4666, 0.3075, 0.6742], ["O", 0.6549, 0.4996, 0.9164], ["Ti", 0.0349, 0.3325, 0.6424], ["O", 0.3293, 0.9899, 0.6697], ["O", 0.3008, 0.5551, 0.9105], ["Ba", 0.7293, 0.7128, 0.8018], ["O", 0.9105, 0.7206, 0.7549], ["Ti", 0.8092, 0.3155, 0.7216], ["Ba", 0.3495, 0.6303, 0.8559], ["Ba", 0.4378, 0.6382, 0.6566], ["O", 0.1758, 0.3441, 0.9638], ["O", 0.9765, 0.8631, 0.6699], ["Ba", 0.7823, 0.9345, 0.8685], ["O", 0.8425, 0.6755, 0.6179], ["O", 0.6585, 0.336, 0.9654], ["O", 0.6953, 0.5877, 0.6631], ["O", 0.4692, 0.5033, 0.8288], ["Ti", 0.8223, 0.9899, 0.9445], ["O", 0.6435, 0.1086, 0.7211], ["O", 0.6654, 0.8486, 0.9651], ["O", 0.5367, 0.47, 0.7737], ["O", 0.8521, 0.1827, 0.6195], ["Ti", 0.5657, 0.9706, 0.8146], ["O", 0.9892, 0.0114, 0.9642], ["Ti", 0.9543, 0.0112, 0.687], ["O", 0.3794, 0.1007, 0.7272], ["Ti", 0.8065, 0.6676, 0.9279], ["Ti", 0.5109, 0.3269, 0.9392], ["O", 0.4901, 0.0011, 0.6185], ["O", 0.8198, 0.8377, 0.9184], ["O", 0.1676, 0.1266, 0.7005], ["Ba", 0.189, 0.6985, 0.9308], ["O", 0.106, 0.6898, 0.8518], ["O", 0.8982, 0.2228, 0.7424], ["O", 0.5132, 0.2043, 0.9147], ["Ba", 0.5376, 0.3444, 0.8655], ["Ba", 0.6788, 0.0807, 0.662], ["O", 0.8074, 0.6751, 0.8538], ["O", 0.6364, 0.805, 0.7534], ["O", 0.9834, 0.5005, 0.7339], ["O", 0.3259, 0.6816, 0.6182], ["O", 0.3345, 0.5505, 0.7689], ["Ti", 0.6174, 0.3636, 0.7704], ["O", 0.4957, 0.4836, 0.6189], ["O", 0.3646, 0.8875, 0.8221], ["O", 0.7611, 0.8913, 0.6713], ["Ti", 0.3372, 0.138, 0.6929], ["O", 0.3571, 0.1834, 0.9651], ["O", 0.1662, 0.3295, 0.6186], ["Ti", 0.331, 0.4772, 0.9416], ["O", 0.1054, 0.6797, 0.789], ["O", 0.9988, 0.4736, 0.6194], ["Ba", 0.1567, 0.3855, 0.718], ["O", 0.8923, 0.9709, 0.7237], ["O", 0.3316, 0.156, 0.6182], ["Ba", 0.7066, 0.6632, 0.7166], ["O", 0.4954, 0.4963, 0.965], ["O", 0.827, 0.0835, 0.913], ["O", 0.0006, 0.1191, 0.843], ["O", 0.799, 0.457, 0.7893], ["O", 0.4229, 0.6333, 0.7131], ["O", 0.1814, 0.8677, 0.9646], ["Ti", 0.9504, 0.5852, 0.7647], ["O", 0.6717, 0.8183, 0.619], ["O", 0.6911, 0.3924, 0.7342], ["O", 0.9755, 0.1797, 0.6711]]}, "definitions": "The barrier for holes is the channel's valence edge less the insulator's, and that for electrons is the insulator's conduction edge less the channel's. By our own rule, the glass's valence edge passes over one filled level for every 20 anions, which in oxides usually puts it 0.2 to 0.7 eV under the highest, and with nitrogen can put it further. Its conduction edge passes over up to as many empty levels that are spread over fewer than ten atoms.", "run_times": ["r²SCAN and HSE06 on the channel's crystal (8 atoms): 8 s on 16 vCPUs (Intel Xeon).", "melt, quench and vibrations of the glass with PET-MAD, 6 runs (99 atoms): 2,505 to 2,643 s each on 4 vCPUs (AMD EPYC).", "r²SCAN relaxation of the glass in the DFT code, 6 runs (99 atoms): 275 to 1,051 s each on 16 vCPUs (Intel Xeon).", "levels of the glass in the DFT code, once with HSE06 and twice with dielectric-dependent PBE0, 6 runs (99 atoms): 404 to 877 s each on 16 vCPUs (Intel Xeon).", "melt and quench of the insulator on the channel with PET-MAD, 10 runs (271 atoms): 1,144 to 1,421 s each on 16 vCPUs (AMD EPYC).", "r²SCAN relaxation of the stack in the DFT code, 10 runs (367 atoms): 264 to 917 s each on 16 vCPUs (Intel Xeon)."]}